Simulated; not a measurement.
{"series": "CCHCHCHCHC* → CCHCHCHCC* + H* on Ir(111)", "what_changes": "the layer that covers the face", "about": "These values are gathered from the members' own records, and the series may have further members that aren't given here. A pair of members is compared in the methods that have both. The methods disagree on it if two put it in opposite orders, each by more than any stated margin, and it's otherwise too close to tell if one is within that margin. Signs are counted likewise. A percentage is null where the mean size is within the margin. Agreement between methods doesn't show that they're right.", "quantities": [{"quantity": "the top above the reactants, in eV", "methods_and_checks": ["Plane-wave PAW DFT. rev-vdW-DF2 made the structures and vibrations, from starts that learned potentials proposed, and r²SCAN+rVV10, optB88-vdW and RPBE are single points on those structures. optB88-vdW is close kin to rev-vdW-DF2, so their agreement shows little. RPBE has no dispersion, so it binds large fragments too weakly, to the slab and to each other. A star marks what is adsorbed. Energies are electronic, with no zero-point energy unless they say so. PET-MAD ran with D3 dispersion. A covered cell keeps its whole layer, and no barrier to getting through that is counted. Against 15 barriers of small molecules on Ru, Rh, Ir and NiAl, derived from measurements (three are those of functionals that match molecular beams, one of them RPBE), the mean absolute error was 0.41 eV (46% of the mean size) in rev-vdW-DF2, 0.50 (55%) in r²SCAN+rVV10, 0.35 (39%) in optB88-vdW and 0.16 (18%) in RPBE. On average rev-vdW-DF2 put the 7 from the gas 0.56 eV (77%) too low, the 5 splittings on the surface 0.29 eV (31%) too low and the 3 recombinations 0.28 eV (22%) too high. In rev-vdW-DF2, 29 differences between them of over 0.2 eV (0.87 on average) were 58% off, and 86% had the right sign. So rev-vdW-DF2 missed our pass mark (0.2 eV and 25%, with differences under 50% off and 85% right in sign). RPBE met it. Trends between faces are barely tested. No measured case had a halogen, a precursor or a large ligand, or was on Mo or a silicide. That check is of clean faces. Among spectators only two values were checked, water's binding among O on Ru and CO's barrier to burning among O on Rh (with 0.44 of a layer, against the measured 0.5), and the mean absolute error was 0.18 eV (20% of the mean size) in rev-vdW-DF2, 0.33 (37%) in r²SCAN+rVV10, 0.18 (21%) in optB88-vdW and 0.27 (30%) in RPBE. These are too few for a pass."], "members": [{"member": "none", "rev-vdW-DF2": 1.58, "r²SCAN+rVV10": 1.74, "optB88-vdW": 1.5, "RPBE": 1.29}, {"member": "N*, 4 in the cell, or 3.9 a nm²", "note": "Its own record lists doubts. ", "rev-vdW-DF2": 1.63, "r²SCAN+rVV10": 1.84, "optB88-vdW": 1.52, "RPBE": 1.32}, {"member": "O*, 6 in the cell, or 5.8 a nm²", "note": "Its own record lists doubts.", "rev-vdW-DF2": 1.75, "r²SCAN+rVV10": 1.67, "optB88-vdW": 1.88, "RPBE": 1.97}], "agreement": {"margin": 0.05, "all methods but RPBE": {"on_each_member's_sign": {"agree": 3, "disagree": 0}, "on_each_pair's_order": {"agree": 0, "disagree": 2, "too_close_to_tell": 1}}, "all methods": {"on_each_member's_sign": {"agree": 3, "disagree": 0}, "on_each_pair's_order": {"agree": 0, "disagree": 2, "too_close_to_tell": 1}}, "r²SCAN+rVV10 against rev-vdW-DF2": {"on_each_member's_sign": {"agree": 3, "disagree": 0}, "on_each_pair's_order": {"agree": 0, "disagree": 2, "too_close_to_tell": 1}, "mean_difference": 0.0967, "mean_absolute_difference_as_percent_of_the_mean_size": 9.1, "mean_absolute_difference_in_changes_between_members_as_percent_of_their_mean_size": 170.6}, "optB88-vdW against rev-vdW-DF2": {"on_each_member's_sign": {"agree": 3, "disagree": 0}, "on_each_pair's_order": {"agree": 2, "disagree": 0, "too_close_to_tell": 1}, "mean_difference": -0.02, "mean_absolute_difference_as_percent_of_the_mean_size": 6.5, "mean_absolute_difference_in_changes_between_members_as_percent_of_their_mean_size": 141.2}, "RPBE against rev-vdW-DF2": {"on_each_member's_sign": {"agree": 3, "disagree": 0}, "on_each_pair's_order": {"agree": 2, "disagree": 0, "too_close_to_tell": 1}, "mean_difference": -0.127, "mean_absolute_difference_as_percent_of_the_mean_size": 16.5, "mean_absolute_difference_in_changes_between_members_as_percent_of_their_mean_size": 311.8}}}]}